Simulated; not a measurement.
{"formula": "Li4Au2CdAl", "space_group": "P-4m2", "property": "Mössbauer parameters", "of": {"nucleus": "197Au"}, "method": {"name": "r²SCAN", "program": "dft", "known_error": "Those of linear gold(I) were 11 to 38% too small, and those of square-planar gold(III) up to 1.9 mm/s off, most of all where the measured one is near zero."}, "notes": ["Spin–orbit coupling is left out, which can move the gradients at and beside Au. In our tests it moved some heavy elements' by next to nothing, and Bi's in Bi₂Se₃ by over half.", "The line was fitted to shifts from −1.47 to +2.45 mm/s, so one outside that range may be further off."], "structure": {"cell": {"a": 4.413, "c": 6.464}, "sites": [["Li", "1a", 0, 0, 0], ["Li", "1c", 0.5, 0.5, 0.5], ["Li", "2g", 0, 0.5, 0.2568], ["Au", "2g", 0, 0.5, 0.7205], ["Cd", "1b", 0.5, 0.5, 0], ["Al", "1d", 0, 0, 0.5]], "relaxed_in": "r²SCAN", "starting_structure": "a calculated one from the Open Quantum Materials Database"}, "values": {"sites": {"Au": {"isomer_shift_mm_per_s": null, "quadrupole_splitting_mm_per_s": 0.78, "Vzz_1e21_V_per_m2": 6.81, "asymmetry": 0.7, "Vzz_axis": "at right angles to c"}}}, "ground_state": {"method": "r²SCAN", "program": "dft", "energy_above_hull_meV_per_atom": 0, "magnetic_order": "none"}, "notes_on_the_results": {"notes": ["The parameters are for atoms at rest. Velocities are for the γ ray of 77.3 keV. The splitting has the sign of eQVzz, for the ground level's tabulated quadrupole moment Q of +547 mb (Stone, IAEA, INDC(NDS)-0833, 2021).", "At Au the isomer shift comes out as +4.68 mm/s.", "By Löwdin's projections in the DFT code, Au's d orbitals hold 9.74 electrons, and dxy + dx²−y² − (dxz + dyz)/2 − dz² is −0.04, with z along the axis of Vzz. These counts move charge from anions to cations, so they compare only between sites with like neighbours, and to about 0.03 electron. A positive imbalance makes Vzz more positive, but uneven p orbitals, which aren't counted, often outweigh it.", "The isomer shift is against a source in Pt, from the density at the nucleus by a straight line that is fitted to the measured shifts of 12 sites. It misses those by nearly a fifth of their range, so the shift isn't given as a value."]}, "run_times": {"this_property": ["r²SCAN single point with electric field gradients (8 atoms, 3,042 k-points): 81 s on 4 vCPUs (Intel Xeon).", "r²SCAN single point with electric field gradients on a coarser k-mesh as a check (8 atoms, 1,400 k-points): 18 s on 4 vCPUs (Intel Xeon).", "r²SCAN single point (8 atoms, 720 k-points): 12 s on 4 vCPUs (AMD EPYC).", "Together these used 7.4 vCPU-minutes."]}}